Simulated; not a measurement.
{"series": "recombinative desorption, as the cover of the other sites changes (reaction: Cl* + H* → HCl(g); crystal: Si; face: (001)-2×1; a guest atom: with one Ge atom in the nearest like top site that isn't bonded to the site; at neighbouring atoms of two dimers in one row (Si–Cl and Si–H))", "what_changes": "the cover of the other sites", "about": "These values are gathered from the members' own records, and the series may have further members that aren't given here. A pair of members is compared in the methods that have both. The methods disagree on it if two put it in opposite orders, each by more than any stated margin, and it's otherwise too close to tell if one is within that margin. Signs are counted likewise. A percentage is null where the mean size is within the margin. Agreement between methods doesn't show that they're right.", "quantities": [{"quantity": "the reaction energy, in eV", "methods_and_checks": [{"for": ["H"], "about": "Plane-wave PAW DFT on slabs in the DFT code, with no zero-point terms. A learned potential proposed the structures, r²SCAN+rVV10 converged them, and any other method is a single point on those. This sort of step missed our check against measurements. Against 6 measured barriers to the desorption of H₂ from Si, Ge and diamond, and of HCl and HBr from Ge, with zero-point terms added and the lowest of our mechanisms for each, r²SCAN+rVV10 was off by 0.33 eV on average (15% of their mean size), and too high in 4. On the same structures the error was 0.34 eV (15%) in HSE06-D3(BJ), 0.43 eV (19%) in rev-vdW-DF2, 0.49 eV (21%) in RPBE. Of 8 differences over 0.3 eV between those cases, r²SCAN+rVV10 had the right sign in 8, and was off by 0.63 eV (39%) on average. Most of the references rest on desorption peaks with an assumed prefactor, and are uncertain by about 15%. The largest misses, on diamond, are each for one mechanism. RPBE has no dispersion term, so can put a state that dispersion binds, as it does a large adsorbed molecule, far too high. The methods' agreement is therefore also counted without it. A value “on a cluster” is a hybrid's on the slab, corrected to the named method on a cluster that is cut from it, and so isn't independent of that hybrid's."}, {"for": ["none"], "about": "Plane-wave PAW DFT on slabs in the DFT code, with no zero-point terms. A learned potential proposed the structures, r²SCAN+rVV10 converged them, and any other method is a single point on those. This sort of step missed our check against measurements. Against 6 measured barriers to the desorption of H₂ from Si, Ge and diamond, and of HCl and HBr from Ge, with zero-point terms added and the lowest of our mechanisms for each, r²SCAN+rVV10 was off by 0.33 eV on average (15% of their mean size), and too high in 4. On the same structures the error was 0.34 eV (15%) in HSE06-D3(BJ), 0.43 eV (19%) in rev-vdW-DF2, 0.49 eV (21%) in RPBE. Of 8 differences over 0.3 eV between those cases, r²SCAN+rVV10 had the right sign in 8, and was off by 0.63 eV (39%) on average. Most of the references rest on desorption peaks with an assumed prefactor, and are uncertain by about 15%. The largest misses, on diamond, are each for one mechanism. RPBE has no dispersion term, so can put a state that dispersion binds, as it does a large adsorbed molecule, far too high. The methods' agreement is therefore also counted without it."}], "members": [{"member": "H", "note": "Its own record lists a doubt.", "r²SCAN+rVV10": 3.16, "HSE06-D3(BJ)": 3.15, "rev-vdW-DF2": 3.1, "RPBE": 2.75}, {"member": "none", "r²SCAN+rVV10": 2.64, "HSE06-D3(BJ)": 2.52, "rev-vdW-DF2": 2.17, "RPBE": 1.85}], "agreement": {"margin": 0.03, "all methods but RPBE": {"on_each_member's_sign": {"agree": 2, "disagree": 0}, "on_each_pair's_order": {"agree": 1, "disagree": 0}}, "all methods": {"on_each_member's_sign": {"agree": 2, "disagree": 0}, "on_each_pair's_order": {"agree": 1, "disagree": 0}}, "HSE06-D3(BJ) against r²SCAN+rVV10": {"on_each_member's_sign": {"agree": 2, "disagree": 0}, "on_each_pair's_order": {"agree": 1, "disagree": 0}, "mean_difference": -0.065, "mean_absolute_difference_as_percent_of_the_mean_size": 2.2, "mean_absolute_difference_in_changes_between_members_as_percent_of_their_mean_size": 21.2}, "rev-vdW-DF2 against r²SCAN+rVV10": {"on_each_member's_sign": {"agree": 2, "disagree": 0}, "on_each_pair's_order": {"agree": 1, "disagree": 0}, "mean_difference": -0.265, "mean_absolute_difference_as_percent_of_the_mean_size": 9.1, "mean_absolute_difference_in_changes_between_members_as_percent_of_their_mean_size": 78.8}, "RPBE against r²SCAN+rVV10": {"on_each_member's_sign": {"agree": 2, "disagree": 0}, "on_each_pair's_order": {"agree": 1, "disagree": 0}, "mean_difference": -0.6, "mean_absolute_difference_as_percent_of_the_mean_size": 20.7, "mean_absolute_difference_in_changes_between_members_as_percent_of_their_mean_size": 73.1}}}]}